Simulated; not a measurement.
{"formula": "LuAg(SO4)2", "space_group": "P2_1/m", "property": "refractive index and optical absorption", "method": {"name": "r²SCAN by independent particles, moved to HSE06's gap, without excitons, local fields, phonons or spin–orbit coupling", "program": "dft", "known_error": "In our tests on 54 crystals with direct gaps over 1.2 eV, it missed the refractive index measured below the gap by 3% on average, while Abbe numbers were about a quarter too high, and absorption near the edge was often only half the measured."}, "notes": ["r²SCAN puts lutetium's filled 4f level too high, so it may form the valence top here or mix into it, where a real crystal's doesn't.", "The remaining notes are on the crystal's structure and ground state.", "r²SCAN puts Cu's and Ag's filled d levels too high, so such a compound's gap is typically 0.8 to 1.5 eV too narrow, and can close."], "values": {"refractive_index_at_long_wavelengths": 1.68, "electronic_permittivity": 2.84, "refractive_index_at_589_nm": 1.7, "refractive_index_at_589_nm_by_polarisation": {"at 33° from a": 1.68, "along b": 1.69, "at 39° from c": 1.72}, "birefringence_at_long_wavelengths": 0.038, "birefringence_at_589_nm": 0.039, "abbe_number": 72, "onset_of_direct_absorption_at_1_per_μm_eV": 5.9, "onset_above_band_gap_eV": 0.81, "onset_of_direct_absorption_at_10_per_μm_eV": 8.42, "direct_absorption_at_589_nm_per_μm": 0, "efficiency_of_an_ideal_solar_cell_0.5_μm_thick_by_direct_absorption_percent": 0.0}, "structure": {"cell": {"a": 4.694, "b": 6.719, "c": 10.051, "beta": 96.07}, "sites": [["Ag", "2e", 0.1215, 0.25, 0.376], ["Lu", "2e", 0.1426, 0.25, 0.8341], ["S", "2e", 0.6334, 0.25, 0.0719], ["S", "2e", 0.6635, 0.25, 0.6167], ["O", "2e", 0.3167, 0.25, 0.0544], ["O", "2e", 0.3634, 0.25, 0.6491], ["O", "2e", 0.6664, 0.25, 0.472], ["O", "2e", 0.7246, 0.25, 0.9336], ["O", "4f", 0.1793, 0.5769, 0.3169], ["O", "4f", 0.2572, 0.5725, 0.8543]], "relaxed_in": "r²SCAN", "starting_structure": "a guess, made by putting other elements into another crystal's structure, and relaxing or resizing it with learned potentials"}, "ground_state": {"method": "r²SCAN", "program": "dft", "energy_above_hull_meV_per_atom": 0, "magnetic_order": "none"}, "notes_on_the_results": {"notes": ["Every transition is moved up by 1.49 eV, which makes the least direct gap 5.67 eV, as in HSE06. The band gap in HSE06 is 5.08 eV, and without phonons nothing is absorbed between the two.", "The transition across r²SCAN's least direct gap, at Γ, is forbidden or nearly so: its Kane energy 2|p|²/m is under 0.01 eV. The first transition at that point whose mean Kane energy is 1 eV or more lies 2.63 eV higher.", "Some polarisation reaches 1 per μm at 5.80 eV, and at 6.67 eV all of them do, a spread of 0.87 eV. The first polarisation lies along b and the last perpendicular to the ab plane, 90° apart.", "Up to 13 eV, the mean ε₂, smoothed by 0.1 eV, has peaks of 0.30 at 7.1 eV, 3.7 at 11.0 eV and 3.6 at 12.5 eV.", "The onsets share the error of HSE06's gap. In our tests on crystals other than halides to which it gave 4 to 6 eV, HSE06 missed 14 measured band gaps by 0.4 eV on average, nearly always too narrow, and 28 edges of absorption by as much, either way."]}, "run_times": {"this_property": ["HSE06 single point with band energies (24 atoms, 16 k-points, bands at 4 k-points): 28 s on 16 vCPUs (Intel Xeon).", "r²SCAN single point with independent-particle optics (24 atoms, 60 k-points, 30-point k-mesh for the optics, 184 bands, k·p interpolation between the k-points): 1.7 min on 4 vCPUs (Intel Xeon).", "r²SCAN single point with independent-particle optics (24 atoms, 60 k-points, 1 k-point for the optics, 51 empty bands): 50 s on 4 vCPUs (Intel Xeon).", "Together these used 18 vCPU-minutes."]}}